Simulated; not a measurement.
{"formula": "NaIn2F7", "space_group": "Cmmm", "property": "spin–orbit splittings at the band edges", "method": {"name": "r²SCAN with spin–orbit coupling", "program": "dft", "known_error": "In our tests on 11 semiconductors with no atom heavier than tellurium, r²SCAN's split-off energies were typically 5% under the measured ones (in Carrier and Wei, arXiv:cond-mat/0403409), while its gaps are usually too narrow, and its spin splittings have had only one test against measurement (Sakano et al., arXiv:1205.3005)."}, "notes": ["The bands, and so the gap, were made self-consistent with spin–orbit coupling, with no atom moved.", "The crystal has an inversion, which with time reversal keeps every level twofold, so no band's spins are split.", "Coordinates of k are in the reciprocal axes of the conventional cell.", "The remaining notes are on the crystal's structure and ground state.", "The gap of a halide in r²SCAN is typically 25 to 35% too narrow, by our tests."], "structure": {"cell": {"a": 6.686, "b": 10.628, "c": 4.113}, "sites": [["Na", "2a", 0, 0, 0], ["In", "4j", 0, 0.3044, 0.5], ["F", "2c", 0.5, 0, 0.5], ["F", "4i", 0, 0.2868, 0], ["F", "8q", 0.1886, 0.1394, 0.5]], "relaxed_in": "r²SCAN", "starting_structure": "a calculated one from the Alexandria database"}, "values": {"r²SCAN_gap_without_the_coupling_eV": 4.69, "r²SCAN_gap_with_the_coupling_eV": 4.7, "valence_top_at": "near k = (0, 0.67, 0.5)", "conduction_bottom_at": "Γ", "valence_spin_splitting_meV": 0, "valence_spin_splitting_coefficient_α_eV_Å": 0, "conduction_spin_splitting_meV": 0, "conduction_spin_splitting_coefficient_α_eV_Å": 0}, "ground_state": {"method": "r²SCAN", "program": "dft", "energy_above_hull_meV_per_atom": 51, "magnetic_order": "none"}, "notes_on_the_results": {"notes": ["Without the coupling, neither edge is a threefold level that lies clear of the other bands, so no split-off energy is given."]}, "run_times": {"this_property": ["r²SCAN+SOC single point with band energies (10 atoms, 72 k-points, with a search for the band edges over many further k-points): 8 s on 16 vCPUs (Intel Xeon)."]}}